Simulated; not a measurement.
{"formula": "Sr2CuGaO3S", "space_group": "P4/nmm", "property": "point defect", "of": {"defect": "Mn on Cu's site"}, "method": {"name": "DD-RSH-CAM supercell at one k-point, with the atoms held where r²SCAN left them after a search in PBEsol, and corrected for its size", "program": "VASP 6.6.1, with our DFT code for the band gap and the permittivities, and pydefect 0.10.1 for the correction", "known_error": "Only four levels of V to Ni in semiconductors were checked, which were 0.5 eV from measured ones on average and up to 1.2."}, "notes": ["Charges from +4 to 0 were calculated, in a supercell of 128 atoms whose images lie 10.9 Å apart. There, at one mean-value k-point, away from Γ, VASP relaxed 27 defect structures with PBEsol, and then, with r²SCAN, the best at each charge that the defect held. A relaxation stops, often at its first step in the second functional, once it is predicted to gain under 4 meV more in the first or 8 meV in the second, and that gain is counted. One that runs out of steps may have up to 50 meV left. The size correction (after Kumagai and Oba) uses a static permittivity of 13.2 to 16.0 by axis.", "Where Mn has a partly filled d or f shell, its levels are less sure, since its structures and spins come from semilocal functionals, and a hybrid too can misplace such a shell.", "Only the nearest neighbours are listed, so longer bonds may be left out.", "The remaining notes are on the crystal's structure and ground state.", "r²SCAN puts Cu's and Ag's filled d levels too high, so such a compound's gap is typically 0.8 to 1.5 eV too narrow, and can close."], "caution": "Some of these results are doubtful; see the notes after them.", "values": {"host_band_gap_eV": 3.09, "stable_charges": [1, 0], "further_charges_may_be_stable": true, "transition_levels": [{"charges": "+1/0", "above_valence_band_eV": null, "below_conduction_band_eV": null}]}, "structure": {"origin_choice": 2, "cell": {"a": 3.858, "c": 15.749}, "sites": [["Sr", "2c", 0.25, 0.25, 0.1843], ["Sr", "2c", 0.25, 0.25, 0.4133], ["Cu", "2a", 0.75, 0.25, 0], ["Ga", "2c", 0.25, 0.25, 0.6884], ["O", "2c", 0.25, 0.25, 0.5693], ["O", "4f", 0.75, 0.25, 0.2884], ["S", "2c", 0.25, 0.25, 0.9099]], "relaxed_in": "r²SCAN", "starting_structure": "a calculated one from the Materials Project"}, "ground_state": {"method": "r²SCAN", "program": "our DFT code", "energy_above_hull_meV_per_atom": 15, "magnetic_order": "none"}, "notes_on_the_results": {"notes": ["VASP then ran DD-RSH-CAM on three of the defect's structures and on the perfect cell, with the atoms held. Those are the states that were stable in r²SCAN or might become so, with any other spin that lay lowest in PBEsol but that neither of the two could hold, and the hybrid hasn't tested any other charge. The valence-band top is the perfect cell's highest level, moved by r²SCAN's step from its k-point to the true top, and the gap of 3.1 eV is DD-RSH-CAM's by our DFT code. DD-RSH-CAM's share of exact exchange falls from 100% at short range to 20% at long range, which is the inverse of the crystal's electronic permittivity, and is half way between at 0.3 Å. In our tests DD-RSH-CAM gives Cu₂O its measured gap, but makes those of CuCl, CuBr and CuI 0.5 to 0.8 eV too wide.", "As the Fermi level rises through the gap, the defect's charge goes from +1 to 0. (+1/0) isn't settled: at a charge of 0, a further electron may well be held like the one before it, but this method can't show by how much. It isn't known whether the defect can turn negative.", "Counting from the valence-band top, the study from r²SCAN's energies, in HSE06's gap of 2.1 eV, has (+1/0) not settled.", "At a charge of +1, with five unpaired electrons and 96% of the atoms' spin on one Mn, it has 4 S at 2.39 Å and 4 Cu at 2.79 Å, where Cu had 4 S at 2.39 Å and 4 Cu at 2.73 Å.", "In DD-RSH-CAM some of the charge is in a band at a charge of +4 and 0, so those are left out.", "These further numbers aren't settled. A state at a charge of 0 isn't counted, since some of the charge is in a band. If it is counted, then by DD-RSH-CAM's own states, at +4, +1 and 0, (+1/0) lies 0.22 eV inside the conduction band. The energy of so spread an electron depends on the cell. At its one k-point, the perfect crystal's lowest empty level lies 0.57 eV above the conduction-band bottom, and the electron gains up to 0.29 eV by exchange with itself."]}, "run_times": {"this_property": ["Our DFT code, r²SCAN DFPT permittivity and Born charges with their ground state (16 atoms, 98 k-points, further k-points of its own for the field's response): 48 s on 16 vCPUs (AMD EPYC).", "Our DFT code, RPA@r²SCAN dielectric matrix at one q-point with its ground state (16 atoms, 4 k-points, 978 empty bands, 150 eV screening cutoff): 30 s on 16 vCPUs (AMD EPYC).", "Our DFT code, DD-RSH-CAM single point (16 atoms, 98 k-points): 1.9 min on 16 vCPUs (AMD EPYC).", "Our DFT code, r²SCAN single point (16 atoms, 36 k-points): 10 s on 4 vCPUs (AMD EPYC).", "Our DFT code, HSE06 single point (16 atoms, 98 k-points): 77 s on 16 vCPUs (AMD EPYC).", "Our DFT code, r²SCAN single point with band energies (16 atoms, 98 k-points, bands at 4 k-points): 14 s on 4 vCPUs (AMD EPYC).", "Our DFT code, r²SCAN DFPT Γ-point phonons, permittivity and Born charges with their ground state (16 atoms, 98 k-points, further k-points of its own for the field's response): 64 s on 16 vCPUs (AMD EPYC).", "pydefect, finite-size charge corrections, 29 runs: 2 to 3 s each on 4 vCPUs (AMD EPYC), summing to 68 s.", "Its runs, timed or not, include those on the perfect crystal, and the semilocal search for the defect's structures."]}}